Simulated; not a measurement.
{"formula": "RbAgPuS3", "space_group": "Cmcm", "property": "relaxed structure and formation energy", "method": {"name": "r²SCAN+rVV10", "program": "dft", "known_error": "On compounds of Pa to Cm in our tests, with or without rVV10, it missed over 50 measured formation enthalpies by 0.07 to 0.08 eV per atom and 147 volumes by 2.2% on average."}, "notes": ["A learned potential took the relaxation's first steps, and DFT finished it. No distortion of lower symmetry was looked for, except any that an order of spins or orbitals brings, so the crystal may be unstable against one.", "The values with spin–orbit coupling rest on a further run, with no atom moved and the spins started along c. All the others leave it out. With Pa to Cm we haven't tested the coupling's effect on the formation energy against measurement, and it can differ much between functionals and between programs.", "The hull is built from a list of measured and predicted phases of these elements, in the same method. Most of those were relaxed by a learned potential and then loosely by DFT, which in a few left the potential's cell as it was.", "In our tests the cohesive energies of 22 transition metals missed by 0.4 eV per atom on average, and a compound carries its elements' errors in proportion.", "In our tests the cohesive energies of Th to Cm missed by up to 1 eV per atom.", "The density takes Pu's mass number as 244.", "A label such as S1 counts that element's sites, in the structure's order.", "The formation energy is relative to bcc Rb, fcc Ag, distorted δ-Pu (not its usual form, antiferromagnetic in r²SCAN+rVV10, unlike the real metal) and orthorhombic S₈.", "Our list of phases has no other structure of this formula, so none was compared.", "A partly filled 5f shell has several states in r²SCAN, and a calculation can end in one that is up to 0.1 eV per atom above the lowest, with another gap and another ranking of the magnetic orders.", "The moments on plutonium are the spins alone, without the orbital moment, which opposes the spin and is usually as large or larger. The real moments on plutonium, and their order, may be quite different, or they may vanish. With five 5f electrons plutonium's real moment is about 1 μB at most, and with six it is zero, so a larger spin here doesn't mean a larger real moment.", "Plutonium has no stable isotope, so this crystal is radioactive.", "r²SCAN+rVV10 can choose the wrong magnetic order, or give one to a crystal that really has none."], "caution": "Some of these results are doubtful; see the notes after them.", "values": {"formation_energy_eV_per_atom": -1.415, "energy_above_hull_meV_per_atom": 0, "cohesive_energy_eV_per_atom": 4.24, "band_gap_eV": 0.32, "gap_is_direct": false, "least_direct_gap_eV": 0.59, "density_g_per_cm3": 5.79, "volume_Å3_per_atom": 25.48, "magnetic_order": "antiferromagnetic", "kind_of_order_is_decided_in_this_method": false, "net_moment_μB_per_formula_unit": 0.0, "formation_energy_with_spin_orbit_eV_per_atom": -1.423, "band_gap_with_spin_orbit_eV": 0.28, "dimensions_of_bonding": 3, "is_polar": false, "nearest_neighbours_Å": {"Ag–S": 2.46, "Pu–S": 2.72, "Rb–S": 3.31}, "neighbours": {"Rb": "8 S (2 at 3.31, 2 at 3.45 and 4 at 3.59 Å)", "Ag": "4 S (2 at 2.46 and 2 at 2.54 Å) and 4 Pu at 3.39 Å [AgS₄ tetrahedron, angles 105 to 128°]", "Pu": "6 S (4 at 2.72 and 2 at 2.74 Å) and 4 Ag at 3.39 Å [PuS₆ octahedron, angles 82 to 98°]", "S1": "2 Ag at 2.54 Å, 2 Pu at 2.74 Å and 2 Rb at 3.31 Å", "S2": "1 Ag at 2.46 Å, 2 Pu at 2.72 Å and 3 Rb (1 at 3.45 and 2 at 3.59 Å)"}, "shortest_distances_of_other_pairs_Å": {"Rb–Ag": 3.66}, "lowest_mixture_of_other_formulas": [{"formula": "RbPuS2", "space_group": "R-3m", "share_of_atoms": 0.4, "formation_energy_eV_per_atom": -1.953, "structure_is_by_analogy": true}, {"formula": "RbAg5S3", "space_group": "P-62c", "share_of_atoms": 0.3, "formation_energy_eV_per_atom": -0.38, "structure_is_from": "the Materials Project"}, {"formula": "RbPu2S6", "space_group": "Immm", "share_of_atoms": 0.3, "formation_energy_eV_per_atom": -1.566, "structure_is_by_analogy": true}], "energy_above_that_mixture_meV_per_atom": -50}, "structure": {"cell": {"a": 4.107, "b": 14.251, "c": 10.45}, "sites": [["Rb", "4c", 0, 0.2591, 0.25], ["Ag", "4c", 0, 0.5467, 0.25], ["Pu", "4a", 0, 0, 0], ["S", "4c", 0, 0.9414, 0.25], ["S", "8f", 0, 0.3775, 0.5381]], "relaxed_in": "r²SCAN+rVV10", "before_relaxation": {"source": "a calculated one from the Open Quantum Materials Database", "space_group": "Cmcm", "cell": {"a": 4.118, "b": 14.732, "c": 10.409}, "sites": [["Rb", "4c", 0, 0.2585, 0.25], ["Ag", "4c", 0, 0.5425, 0.25], ["Pu", "4a", 0, 0, 0], ["S", "4c", 0, 0.9399, 0.25], ["S", "8f", 0, 0.3814, 0.5378]]}}, "notes_on_the_results": {"notes": ["Through its 4 S, Ag shares edges with 4 Pu, and corners with 2 Ag (Ag–S–Ag 108°). Through its 6 S, Pu shares edges with 4 Ag and 2 Pu, and corners with 2 Pu (Pu–S–Pu 145°). That count leaves out Rb.", "The relaxed crystal is itself among the listed phases, one built by analogy with a form of RbAgUS₃.", "The magnetic order is undecided, since the lowest states are too close to rank with confidence.", "Its gap is called direct or indirect in the zone of the magnetic cell, which is twice as large as the crystal's primitive cell and folds its bands. r²SCAN puts the filled 5f levels of plutonium too high and the empty ones too low, so the real gap may be much wider than r²SCAN's.", "Spin–orbit coupling changes the gap by at most a third, and on average narrows the direct gaps by under a third of the least one, so the bands are taken not to be inverted by it."]}, "run_times": {"relaxation_and_ground_state": ["The learned potential PET-OMat, first guess at the structure, which DFT may not use (12 atoms): 11 s on 4 vCPUs (AMD EPYC).", "r²SCAN+rVV10 single point, 4 runs (12 atoms, 48 k-points, spin-polarised): from 46 s to 89 s (light settings) on 4 vCPUs, summing to 4.9 min.", "r²SCAN+rVV10 single point, 10 runs (spin-polarised): from 31 s to 4.0 min (both of those: 24 atoms, 24 k-points, light settings) on 16 vCPUs, summing to 16 min.", "r²SCAN+rVV10 relaxation (12 atoms, 81 k-points, spin-polarised, 6 steps): 99 s on 16 vCPUs (Intel Xeon).", "r²SCAN+rVV10 single point with band energies, 4 runs (24 atoms, spin-polarised): from 37 s (20 k-points, bands at 13 k-points) to 2.8 min (72 k-points, bands at 27 k-points) on 16 vCPUs, summing to 6.0 min.", "r²SCAN+rVV10+SOC single point with band energies, 2 runs (24 atoms, 20 k-points): 10 min (bands at 13 k-points) and 30 min (with a search for the band edges over many further k-points) on 16 vCPUs.", "Together these used 17 vCPU-hours."]}}